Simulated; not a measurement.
{"formula": "AgGa(SO4)2", "space_group": "C2/m", "property": "quasiparticle band gap", "method": {"name": "G₀W₀ from r²SCAN with the DFT code's correction for the incomplete basis, without phonons or spin–orbit coupling, but for the values that name the coupling", "program": "The DFT code, with the basis correction from", "known_error": "In our tests on 29 compounds of Ag, G₀W₀ from r²SCAN with the basis correction and the self-energy's diagonal alone missed 16 measured band gaps by 0.2 eV on average (by 7% in the median) and by 0.4 at worst, and was too wide in 4 and too narrow in 12. It lay from 0.27 eV below to 0.70 eV above the 13 measured optical gaps, which excitons can lower, and differed from them by 9% in the median. Spin–orbit coupling was included in those tests."}, "notes": ["For the gap with spin–orbit coupling, each band edge is moved as the coupling moves it in r²SCAN.", "Excitons absorb light below this gap: by some tens of meV in a covalent semiconductor, by up to several tenths of an eV in an oxide, and by 1 to 4 eV where molecular ions or separate groups, such as NO₂⁻ or VO₄³⁻, hold them.", "Coordinates of k are in the reciprocal axes of the conventional cell."], "structure": {"cell": {"a": 7.945, "b": 5.131, "c": 7.265, "beta": 91.77}, "sites": [["Ag", "2a", 0, 0, 0], ["Ga", "2c", 0, 0, 0.5], ["S", "4i", 0.3608, 0, 0.7129], ["O", "4i", 0.2386, 0, 0.5553], ["O", "4i", 0.2874, 0, 0.8919], ["O", "8j", 0.0291, 0.2645, 0.3056]], "relaxed_in": "r²SCAN", "starting_structure": "a calculated one from the Materials Project"}, "values": {"band_gap_eV": 6.77, "gap_type": "indirect", "valence_top_at": "near k = (0, 0.67, 0.5)", "conduction_bottom_at": "Γ", "least_direct_gap_eV": 6.95, "least_direct_gap_at": "Γ", "numerical_error_eV": 0.28, "quasiparticle_weight_at_valence_top": 0.81, "quasiparticle_weight_at_conduction_bottom": 0.86, "gap_between_the_same_states_in_r²SCAN_eV": 3.51, "gap_between_the_same_states_with_bare_exchange_eV": null, "band_gap_with_spin_orbit_eV": 6.72, "valence_top_with_spin_orbit_at": "near k = (0.02, 0.67, −0.5)", "least_direct_gap_with_spin_orbit_eV": 6.84}, "ground_state": {"method": "r²SCAN", "program": "dft", "energy_above_hull_meV_per_atom": 0, "band_gap_eV": 3.51, "magnetic_order": "none"}, "notes_on_the_results": {"notes": ["On 48 k-points, with the screening and the empty bands cut off at 100 eV, G₀W₀'s gap is an unconverged 6.09 eV between the final edge states. Extrapolating the mesh, from 24 and 48 points, changes that by −0.01 eV. The DFT code's own correction for the incomplete basis, taken from two further runs on that finer mesh, one without it and one with it and with the program's own choice of bands and screening cutoff, changes it by +0.70 eV. An edge lies between the mesh's points, where the correction is interpolated. The numerical error is about ±0.28 eV, mostly from the basis. The basis's share of that error isn't measured for this crystal, but is taken as 40% of the correction, and at least 0.25 eV.", "An edge lies at a k-point that only the coarser mesh has, so the gap with bare exchange isn't given.", "The compact d levels of Ag converge very slowly with the basis in GW, so where they form a band edge, the gap rests on the DFT code's correction for that basis, and may be off by a few tenths of an eV.", "As is usual, this G₀W₀ takes only the self-energy's diagonal, and linearises the quasiparticle equation. The weights Z are from the runs without the basis correction.", "The DFT code gives the quasiparticle levels and their correction for the basis, and our own scripts extrapolate them in k-points and interpolate them onto a denser mesh of k-points."]}, "run_times": {"this_property": ["G₀W₀@r²SCAN quasiparticle energies with their ground state (12 atoms, 24 k-points, 382 bands, 100 eV screening cutoff): 22 s on 4 vCPUs (Intel Xeon).", "G₀W₀@r²SCAN quasiparticle energies with their ground state (12 atoms, 48 k-points, 382 bands, 100 eV screening cutoff): 17 s on 16 vCPUs (Intel Xeon).", "r²SCAN single point with band energies, 2 runs (12 atoms, 60 k-points): 9 s (bands at 1 k-point) and 10 s (bands at 20 k-points) on 4 vCPUs (Intel Xeon).", "G₀W₀@r²SCAN quasiparticle energies without the basis correction, with their ground state (12 atoms, 48 k-points, 382 bands, 100 eV screening cutoff): 1.7 min on 4 vCPUs (Intel Xeon).", "G₀W₀@r²SCAN quasiparticle energies with the basis correction, with their ground state (12 atoms, 48 k-points, 253 bands, 101 eV screening cutoff): 1.9 min on 4 vCPUs (Intel Xeon).", "r²SCAN+SOC single point with band energies (12 atoms, 60 k-points, with a search for the band edges over many further k-points): 15 s on 16 vCPUs (Intel Xeon).", "Together these used 26 vCPU-minutes."]}}